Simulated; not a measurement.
{"formula": "PdBi", "space_group": "P6_3/mmc", "property": "plasma frequency and Fermi velocity", "method": {"name": "r²SCAN", "program": "The DFT code and BoltzTraP2 26.3.1", "known_error": "In our tests on 28 metals, its plasma frequencies missed the measured ones by 13% in the median and were mostly too high, most of all in the magnets Fe and FeSn, at 1.7 and 2.6 times the measured."}, "notes": ["BoltzTraP2 interpolated the bands from 210 irreducible k-points. The sums over the Fermi surface are at 300 K, without spin–orbit coupling. The plasma frequency is Drude's, unscreened. All electrons are taken to have one mean free path λ, which isn't calculated. Correlations that make electrons heavier are left out."], "values": {"plasma_frequency_eV": 7.13, "rms_fermi_velocity_1e5_m_per_s": 10.4, "resistivity_times_mean_free_path_1e-16_ohm_m2": 10.5, "lowest_plasma_frequency_eV": 6.79, "highest_plasma_frequency_eV": 7.3, "resistivity_times_mean_free_path_along_best_axis_1e-16_ohm_m2": 9.91, "resistivity_times_mean_free_path_along_worst_axis_1e-16_ohm_m2": 11.9}, "structure": {"cell": {"a": 4.265, "c": 5.747}, "sites": [["Pd", "2a", 0, 0, 0], ["Bi", "2c", "1/3", "2/3", 0.25]], "relaxed_in": "r²SCAN", "starting_structure": "a measured one from the Crystallography Open Database"}, "ground_state": {"method": "r²SCAN", "program": "dft", "energy_above_hull_meV_per_atom": 0, "magnetic_order": "none"}, "notes_on_the_results": {"notes": ["The plasma frequency is 7.30 eV in the ab plane and 6.79 along c, with a root mean square of 7.13.", "The resistivity times λ is 9.91 × 10⁻¹⁶ Ω m² in the ab plane and 11.9 along c, with a harmonic mean of 10.5."]}, "run_times": {"this_property": ["r²SCAN single point with band energies, 3 runs (4 atoms, 567 k-points): from 8 s (bands at 320 k-points) to 16 s (bands at 210 k-points) on 4 vCPUs, summing to 34 s.", "BoltzTraP2, band interpolation and Boltzmann transport, 2 runs (4 atoms): 9 s (5 bands, 80 irreducible k-points) and 11 s (6 bands, 210 irreducible k-points) on 4 vCPUs (Intel Xeon).", "Together these used 3.6 vCPU-minutes."]}}